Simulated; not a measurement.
{"property": "formation energy and charge levels of a defect in a 2D semiconductor or insulator", "host": "monolayer GaS (GaSe type)", "formula": "GaS", "defect": "Re on a site of Ga", "symbol": "Re_Ga", "series": ["Atoms on a site of Ga, in monolayer GaS, with what is put in changing", "Monolayers with Re on the site of a cation, with the host changing"], "method": "Plane-wave PAW DFT in our DFT code, on a free-standing monolayer that repeats only in its plane, with no symmetry and no vibrations. r²SCAN+rVV10 made 78 rough relaxations in a cell of 48 sites at one k-point, from different sites, remade bonds, random moves and net spins, and from the lowest neutral shapes among 120 relaxations in a learned potential. The search had no starts from the learned potential PET-MAD. In 3,051 other cases its starts gave a neutral form over 0.1 eV (4% of a typical gap) below the other first starts' in 1.0%, and such a form of another defect in 2.4%. That test covered only neutral states. r²SCAN+rVV10 relaxed the lowest few at each charge in the main cell of 144 sites at Γ, and HSE06, which has no dispersion here, relaxed the lowest few of those, and each charge's shape at the next. r²SCAN+rVV10 also tried HSE06's lowest. rev-vdW-DF2 relaxed only r²SCAN+rVV10's lowest, or failing that HSE06's. Each of these three functionals has its own lattice, which is held. Forces were brought under 0.025 eV/Å. The charges from −2 to +2 were tried. The screened hybrid is a single point on HSE06's structure. It is r²SCAN with a share of exact exchange that follows the sheet's calculated screening, from 15% at short range to 100% at long range. Spin–orbit coupling is only in the values that name it, which are single points with any moment along the normal. Each listed charge's lowest state in the main cell was tested by our DFT code's search for lower electronic states. A charged cell is corrected to a lone defect by our own form of the dielectric-slab correction (after Komsa and others, Phys. Rev. X 4, 031044), with r²SCAN+rVV10's static polarisabilities and the far atoms' potentials.", "lab_check_and_known_error": "This kind missed its lab check for levels, sites and ionisation energies, and passed it for the type of doping. The levels were measured by tunnelling in Mo and W dichalcogenides on substrates, while these sheets are free, and are themselves uncertain by 0.1 to 0.35 eV. With spin–orbit shifts added, HSE06's one-electron levels missed 21 measured depths by 0.30 eV on average (14% of the gap, against a mark of 10%), mostly by being shallower, and ordered 87% of clearly different pairs rightly. Its charge transition levels missed 12 by 0.29 eV (15%), the screened hybrid's by 0.27 (14%), and both ordered only 55% rightly. HSE06 had the measured type of doping in 24 of 26 cases, and the site, shape or spin in 10 of 14, some of them measured on thicker crystals, and two hosts' ionisation energies missed by 3% on average. Before doubtful measurements were set aside those were 25 of 29, 10 of 15 and, for three hosts, 6%. No formation energy was checked against a measurement. In r²SCAN+rVV10, and mostly in Mo and W dichalcogenides, a cell about twice as large moved formation energies and levels by 0.02 eV on average (under 1% of the mean energy or gap), though a shallow carrier's can move by 0.2. In that functional VASP repeated 49 formation energies to 0.02 eV on average (0.7% of their mean size), and 99 levels to under 0.01 eV (0.3% of the gap). In 59 cases from across this kind, a search with three times the starts found an HSE06 state that was over 0.1 eV lower (4% of a typical gap) at 10 of 195 charges, by up to 0.85 eV, though at none in a Mo or W dichalcogenide.", "definitions": "A defect counts as named while its guests stay near their sites and no other atom leaves its own by most of a bond. Other defects of the same atoms, such as swaps, weren't searched in full. Charge transition levels are thermodynamic, between the lowest shapes and spins found at each charge, and include the weakly screened energy of charging a sheet in vacuum. Of the band gaps, only the screened hybrid's and G₀W₀'s have that energy too, so a level just beyond another method's edge (a negative depth) can be inside a free sheet's gap. The screened hybrid's depths can be a few tenths of an eV too large, as its gap is mostly wider than G₀W₀'s and lacks spin–orbit coupling. A substrate or a dielectric would narrow the gap, and make donors and acceptors shallower. A carrier spreads over the cell if its mean weight on the outer half of the atoms is over 60% of that on all. A charge that is only such a carrier isn't counted, and a method that doesn't hold a charge has no value for its levels. A defect that is positive at mid-gap acts as a donor, and one that is negative as an acceptor, while a neutral one may still be a deep trap. There two charges are given where a level lies within 0.1 eV, and a neutral defect's spread carrier counts as given up. The screening length is 2π times the in-plane polarisability. One-electron levels are Kohn–Sham eigenvalues above that method's valence band, aligned by the far atoms with no charge correction. They're among the ten bands on either side of the last filled one, less those that spread over the cell. Without spin or spin–orbit coupling each holds two electrons. HSE06's solid reservoirs have r²SCAN+rVV10's cells, which are scaled to its own minimum unless they hold layers, chains or molecules. In a limit that is rich in one of the host's elements, the monolayer sets the other's, and no further compound is considered. A method in which the monolayer is unstable against its elements has no such limits. Heights count from the bent sheet, and nearest atoms are in Å from the defect's middle, with z along the normal. Moments are Hirshfeld's. A small v is a vacancy.", "notes": ["HSE06 suits metals poorly, so its formation energies that rest on metallic Re are less sure, though the levels don't rest on that. In HSE06, r²SCAN+rVV10 and rev-vdW-DF2 that metal has a cohesion of about 6.8, 8.0 and 8.1 eV an atom.", "Re_Ga(+1) has another spin within 0.05 eV in HSE06, so its spin is undecided.", "Re_Ga(-1) is counted, in r²SCAN+rVV10 and the runs that start from it, with a net spin of 1 μB.", "Re_Ga(-1) has another spin within 0.05 eV in HSE06, so its spin is undecided.", "In the screened hybrid the charge +2 isn't listed as stable, since it's the lowest only at Fermi levels where the perfect sheet itself traps carriers, or within 0.05 eV of those."], "host_values": {"lattice_constants_Å": {"HSE06": [3.598], "r²SCAN+rVV10": [3.577], "rev-vdW-DF2": [3.61]}, "bonds_in_HSE06_Å": {"Ga–S": [2.33], "Ga–Ga": [2.46]}, "band_gap_eV": {"HSE06": 3.24, "screened hybrid": 4.29, "r²SCAN+rVV10": 2.81, "rev-vdW-DF2": 2.43, "r²SCAN+rVV10 with spin–orbit coupling": 2.8, "G₀W₀ from r²SCAN, on HSE06's structure": 4.25}, "valence_band_from_the_vacuum_eV": {"HSE06": -6.78, "screened hybrid": -7.34, "r²SCAN+rVV10": -6.49, "rev-vdW-DF2": -6.45, "r²SCAN+rVV10 with spin–orbit coupling": -6.49}, "static_screening_length_in_r²SCAN+rVV10_Å": 32.8, "carriers_trapped_by_the_perfect_sheet": {"about": "In the same cells and methods, the sheet with no defect was searched for a pair of holes or of electrons that traps itself, from joined atoms and broken bonds, and in HSE06 for a single carrier, from a few distortions. A positive depth means that they are lower trapped than in the band, and a negative one that the state is metastable. No barrier to trapping was calculated, and none of this was checked against a measurement.", "states": [{"carriers": "two electrons", "structure_in_HSE06": "Of the host's atoms, these have drawn together: Ga–Ga from 4.36 to 2.71 Å. Of the host's atoms, these have drawn apart: Ga–S from 2.33 to 3.26 Å and Ga–S from 2.33 to 3.27 Å.", "transition": "(0/-2)", "below_the_conduction_band_eV": {"HSE06": -0.64, "screened hybrid": -0.13, "r²SCAN+rVV10": -0.77}}, {"carriers": "a hole", "structure_in_HSE06": "No bond is made or broken. The largest moment is 0.12 μB, on Ga.", "transition": "(+1/0)", "above_the_valence_band_eV": {"HSE06": -0.27, "screened hybrid": 0.25}}, {"carriers": "two holes", "structure_in_HSE06": "Of the host's atoms, these have drawn apart: Ga–Ga from 2.46 to 4.32 Å.", "transition": "(+2/0)", "above_the_valence_band_eV": {"HSE06": -0.43, "screened hybrid": 0.01, "r²SCAN+rVV10": -0.83}}]}, "formation_energy_eV_per_formula_unit": {"HSE06": -1.55, "r²SCAN+rVV10": -1.46, "rev-vdW-DF2": -1.28}}, "formation_energy_when_neutral_eV": {"from hcp Re and solid Ga (Cmce)": {"HSE06": 3.83, "r²SCAN+rVV10": 3.98, "rev-vdW-DF2": 3.79}, "on the two limits": "They are lower bounds, since a guest's own compounds with the host's elements may form first, which can raise them by several eV.", "Ga-rich, with Re from hcp Re": {"HSE06": 3.83, "r²SCAN+rVV10": 3.98, "rev-vdW-DF2": 3.79}, "S-rich, with Re from hcp Re": {"HSE06": 2.28, "r²SCAN+rVV10": 2.51, "rev-vdW-DF2": 2.51}}, "charge_with_the_Fermi_level_at_mid_gap": {"HSE06": "0", "screened hybrid": "0", "r²SCAN+rVV10": "0", "rev-vdW-DF2": "0"}, "charges_stable_within_the_gap": {"HSE06": [1, 0, -1, -2], "screened hybrid": [1, 0, -1, -2]}, "charge_transition_levels": [{"transition": "(+2/+1)", "from_the_vacuum_eV": {"HSE06": -7.16, "screened hybrid": -7.2, "r²SCAN+rVV10": -7.09, "rev-vdW-DF2": -7.1, "r²SCAN+rVV10 with spin–orbit coupling": -7.12}, "above_the_valence_band_eV": {"HSE06": -0.38, "screened hybrid": 0.14, "r²SCAN+rVV10": -0.59, "rev-vdW-DF2": -0.66, "r²SCAN+rVV10 with spin–orbit coupling": -0.63}, "below_the_conduction_band_eV": {"HSE06": 3.62, "screened hybrid": 4.16, "r²SCAN+rVV10": 3.4, "rev-vdW-DF2": 3.08, "r²SCAN+rVV10 with spin–orbit coupling": 3.43}, "notes_on_the_results": {"caution": ["In HSE06 and the screened hybrid the perfect sheet's own level for trapped holes is deeper than this one or within 0.2 eV of it, so in this step the defect holds them little better, if at all."]}}, {"transition": "(+1/0)", "from_the_vacuum_eV": {"HSE06": -5.98, "screened hybrid": -6.01, "r²SCAN+rVV10": -5.94, "rev-vdW-DF2": -6.02, "r²SCAN+rVV10 with spin–orbit coupling": -5.97}, "above_the_valence_band_eV": {"HSE06": 0.8, "screened hybrid": 1.33, "r²SCAN+rVV10": 0.56, "rev-vdW-DF2": 0.43, "r²SCAN+rVV10 with spin–orbit coupling": 0.52}, "below_the_conduction_band_eV": {"HSE06": 2.44, "screened hybrid": 2.97, "r²SCAN+rVV10": 2.25, "rev-vdW-DF2": 2.0, "r²SCAN+rVV10 with spin–orbit coupling": 2.28}}, {"transition": "(0/-1)", "caution": "Some of these results are doubtful; see the notes after them.", "from_the_vacuum_eV": {"HSE06": -4.3, "screened hybrid": -4.41, "r²SCAN+rVV10": -4.29, "rev-vdW-DF2": -4.41, "r²SCAN+rVV10 with spin–orbit coupling": -4.26}, "above_the_valence_band_eV": {"HSE06": 2.47, "screened hybrid": 2.93, "r²SCAN+rVV10": 2.2, "rev-vdW-DF2": 2.04, "r²SCAN+rVV10 with spin–orbit coupling": 2.23}, "below_the_conduction_band_eV": {"HSE06": 0.76, "screened hybrid": 1.36, "r²SCAN+rVV10": 0.61, "rev-vdW-DF2": 0.39, "r²SCAN+rVV10 with spin–orbit coupling": 0.57}, "notes_on_the_results": {"caution": ["At the charge -1, r²SCAN+rVV10 has another shape or spin than HSE06, and rev-vdW-DF2 starts from that."]}}, {"transition": "(-1/-2)", "caution": "Some of these results are doubtful; see the notes after them.", "from_the_vacuum_eV": {"HSE06": -3.69, "screened hybrid": -3.51, "r²SCAN+rVV10": -3.72, "rev-vdW-DF2": -3.89, "r²SCAN+rVV10 with spin–orbit coupling": -3.66}, "above_the_valence_band_eV": {"HSE06": 3.09, "screened hybrid": 3.83, "r²SCAN+rVV10": 2.78, "rev-vdW-DF2": 2.55, "r²SCAN+rVV10 with spin–orbit coupling": 2.83}, "below_the_conduction_band_eV": {"HSE06": 0.15, "screened hybrid": 0.46, "r²SCAN+rVV10": 0.03, "rev-vdW-DF2": -0.12, "r²SCAN+rVV10 with spin–orbit coupling": -0.03}, "notes_on_the_results": {"caution": ["At the charge -1, r²SCAN+rVV10 has another shape or spin than HSE06, and rev-vdW-DF2 starts from that. At the charge -2 the same atoms were 0.2 eV lower as another defect, in r²SCAN+rVV10's rough search, which isn't counted."]}}], "agreement_of_the_methods": "HSE06, r²SCAN+rVV10 and rev-vdW-DF2 agree on the sign of the formation energy from the elements, and span 0.19 eV, or 5% of the largest. HSE06, screened hybrid, r²SCAN+rVV10 and rev-vdW-DF2 agree on its charge at mid-gap. From the vacuum, the 4 functionals' (+2/+1) levels span 0.11 eV, or 3% of HSE06's gap. From the vacuum, the 4 functionals' (+1/0) levels span 0.08 eV, or 2% of HSE06's gap. From the vacuum, the 4 functionals' (0/-1) levels span 0.12 eV, or 4% of HSE06's gap. From the vacuum, the 4 functionals' (-1/-2) levels span 0.38 eV, or 12% of HSE06's gap.", "states": [{"charge": 2, "method": "HSE06", "net_spin_μB": 2, "structure": "One Re lies 0.33 Å outwards from a site of Ga, with 3 S at 2.20 Å and 1 Ga at 2.61 Å.", "largest_moments_μB": ["Re 1.30", "S 0.14", "S 0.14", "S 0.14"], "Bader_charges_e": ["Re +0.95"], "one_electron_levels_in_the_gap_eV": {"HSE06": ["1.31 (×2): up, empty, 43% on S, 40% on Re, 17% on Ga", "2.21: up, empty, 41% on S, 30% on Re, 28% on Ga", "1.17 (×2): down, empty, 48% on Re, 32% on S, 19% on Ga", "1.69 (×2): down, empty, 41% on Re, 40% on S, 19% on Ga", "2.51: down, empty, 40% on S, 31% on Ga, 29% on Re"], "r²SCAN+rVV10 with spin–orbit coupling": ["0.52 (×2): empty", "0.85: empty", "0.89: empty", "1.15 (×2): empty", "1.78: empty", "1.95: empty", "2.67: empty"]}, "charge_correction_eV": 3.1, "nearest_atoms": ["Re 0.00 0.00 1.56", "S 0.00 2.10 2.19", "S 1.82 -1.05 2.19", "S -1.82 -1.05 2.19", "Ga 0.00 0.00 -1.06"]}, {"charge": 1, "method": "HSE06", "net_spin_μB": 1, "structure": "One Re lies 0.28 Å outwards from a site of Ga, with 3 S at 2.21 and 2.25 (×2) Å and 1 Ga at 2.56 Å.", "largest_moments_μB": ["Re 0.71", "S 0.10"], "Bader_charges_e": ["Re +0.84"], "one_electron_levels_in_the_gap_eV": {"HSE06": ["0.11: up, filled, 41% on S, 38% on Re, 21% on Ga", "1.83: up, empty, 42% on Re, 38% on S, 20% on Ga", "1.89: up, empty, 40% on Re, 39% on S, 21% on Ga", "2.59: up, empty, 40% on S, 31% on Re, 29% on Ga", "0.32: down, filled, 46% on Re, 35% on S, 19% on Ga", "1.57: down, empty, 52% on Re, 29% on S, 19% on Ga", "2.05 (×2): down, empty, 40% on Re, 38% on S, 22% on Ga", "2.75: down, empty, 39% on S, 33% on Ga, 29% on Re"], "r²SCAN+rVV10 with spin–orbit coupling": ["0.25: filled", "0.46: filled", "0.89: empty", "1.34: empty", "1.42: empty", "1.49: empty", "1.53: empty", "2.13: empty", "2.25: empty"]}, "charge_correction_eV": 0.78, "nearest_atoms": ["Re 0.00 0.00 1.53", "S 1.80 -1.07 2.23", "S -0.05 2.10 2.28", "S -1.85 -1.03 2.30", "Ga -0.04 0.00 -1.03"], "next_states_found": [{"higher_by_eV": {"HSE06": 0.03}, "net_spin_μB": 3, "structure": "One Re lies 0.35 Å outwards and 0.18 Å sideways from a site of Ga, with 3 S at 2.25 (×2) and 2.27 Å and 1 Ga at 2.58 Å."}]}, {"charge": 0, "method": "HSE06", "net_spin_μB": 0, "structure": "One Re lies 0.27 Å outwards from a site of Ga, with 3 S at 2.26 Å and 1 Ga at 2.51 Å.", "Bader_charges_e": ["Re +0.71"], "one_electron_levels_in_the_gap_eV": {"HSE06": ["0.79 (×2): filled, 52% on Re, 31% on S, 17% on Ga", "2.50 (×2): empty, 37% on Re, 35% on S, 28% on Ga", "3.06: empty, 41% on Ga, 38% on S, 21% on Re"], "r²SCAN+rVV10 with spin–orbit coupling": ["0.88 (×2): filled", "0.92 (×2): filled", "1.96 (×4): empty", "2.56 (×2): empty"]}, "nearest_atoms": ["Re 0.00 0.00 1.53", "Ga 0.00 0.00 -0.98", "S 0.00 2.11 2.33", "S 1.83 -1.06 2.33", "S -1.83 -1.06 2.33"], "next_states_found": [{"higher_by_eV": {"HSE06": 0.06}, "net_spin_μB": 4, "structure": "One Re lies 0.30 Å outwards from a site of Ga, with 3 S at 2.33 Å and 1 Ga at 2.55 Å."}, {"higher_by_eV": {"HSE06": 0.18}, "net_spin_μB": 2, "structure": "One Re lies 0.33 Å outwards and 0.19 Å sideways from a site of Ga, with 3 S at 2.27 (×2) and 2.31 Å and 1 Ga at 2.50 Å."}]}, {"charge": -1, "method": "HSE06", "net_spin_μB": 5, "structure": "One Re lies 0.09 Å outwards from a site of Ga, with 3 S at 2.44 Å and 1 Ga at 2.54 Å.", "largest_moments_μB": ["Re 3.54", "S 0.20", "S 0.20", "S 0.20", "Ga 0.14", "Ga 0.06", "Ga 0.06"], "Bader_charges_e": ["Re +0.58"], "one_electron_levels_in_the_gap_eV": {"HSE06": ["0.05 (×2): up, filled, 64% on S, 35% on Ga", "0.96 (×2): up, filled, 43% on Re, 39% on S, 18% on Ga", "1.42: up, filled, 43% on S, 36% on Re, 21% on Ga", "0.08 (×2): down, filled, 64% on S, 36% on Ga", "3.14 (×2): down, empty, 40% on Ga, 31% on Re, 29% on S", "3.23 (×2): down, empty, 40% on Ga, 30% on Re, 30% on S"], "r²SCAN+rVV10 with spin–orbit coupling": ["0.07 (×4): filled", "1.26: filled", "1.39 (×2): filled", "1.50: filled", "1.78: filled", "2.39: empty", "2.51 (×2): empty"]}, "charge_correction_eV": 0.78, "nearest_atoms": ["Re 0.00 0.00 1.35", "Ga 0.00 0.00 -1.19", "S 0.00 2.18 2.45", "S 1.89 -1.09 2.44", "S -1.88 -1.09 2.45", "Ga -1.75 3.08 1.25", "Ga 1.75 3.08 1.25", "Ga -1.79 -3.06 1.25", "Ga -3.55 -0.03 1.25", "Ga 1.80 -3.06 1.25", "Ga 3.55 -0.03 1.25"], "next_states_found": [{"higher_by_eV": {"HSE06": 0.02}, "net_spin_μB": 1, "structure": "One Re lies 0.31 Å outwards and 0.17 Å sideways from a site of Ga, with 3 S at 2.29 Å and 1 Ga at 2.46 Å."}, {"higher_by_eV": {"HSE06": 0.04}, "net_spin_μB": 3, "structure": "One Re lies 0.30 Å outwards and 0.09 Å sideways from a site of Ga, with 3 S at 2.30 and 2.35 (×2) Å and 1 Ga at 2.47 Å."}]}, {"charge": -2, "method": "HSE06", "net_spin_μB": 0, "structure": "One Re lies 0.55 Å inwards and 1.25 Å sideways from a site of Ga, with 5 Ga at 2.51 (×3) and 2.63 (×2) Å and 3 S at 2.66 (×2) and 2.68 Å. Around a taken site of Ga, S–S has closed from 3.60 to 3.08 Å. Of the host's atoms, these have drawn apart: Ga–Ga from 2.46 to 2.94 Å (×2). The sheet bends by 0.3 Å across the cell.", "Bader_charges_e": ["Re -0.03"], "one_electron_levels_in_the_gap_eV": {"HSE06": ["0.00: filled, 60% on S, 39% on Ga", "0.07: filled, 63% on S, 36% on Ga", "0.10: filled, 63% on S, 35% on Ga", "0.21: filled, 63% on S, 35% on Ga", "0.36: filled, 60% on S, 37% on Ga", "0.63: filled, 40% on Re, 37% on S, 24% on Ga", "0.73 (×2): filled, 48% on S, 28% on Re, 24% on Ga", "0.87: filled, 52% on Re, 29% on S, 19% on Ga"], "r²SCAN+rVV10 with spin–orbit coupling": ["0.01 (×2): filled", "0.07 (×2): filled", "0.11 (×2): filled", "0.22 (×2): filled", "0.36 (×2): filled", "0.60 (×2): filled", "0.72 (×2): filled", "0.82 (×2): filled", "1.04 (×2): filled"]}, "charge_correction_eV": 3.19, "nearest_atoms": ["Re 0.00 0.63 0.65", "S 1.54 -1.25 1.73", "S -1.54 -1.25 1.73", "Ga 1.58 2.23 1.76", "Ga -1.58 2.23 1.77", "Ga 0.00 -0.50 -1.61", "Ga 1.41 1.92 -1.16", "Ga -1.41 1.92 -1.16", "S 0.00 1.38 3.21", "Ga 1.71 -3.45 0.98", "Ga -1.71 -3.45 0.99", "Ga 3.59 -0.55 1.07", "Ga -3.59 -0.55 1.07"], "next_states_found": [{"higher_by_eV": {"HSE06": 0.73}, "net_spin_μB": 4, "structure": "One Re lies 0.16 Å outwards and 0.20 Å sideways from a site of Ga, with 3 S at 2.40 (×2) and 2.46 Å and 3 Ga at 2.47 and 3.27 (×2) Å."}]}], "lowest_neutral_shapes_of_the_search": [{"method": "r²SCAN+rVV10, roughly, in the small cell", "above_the_lowest_eV": 0.0, "net_spin_μB": 0, "structure": "One Re lies 0.28 Å outwards from a site of Ga, with 3 S at 2.25 Å and 1 Ga at 2.49 Å."}, {"method": "r²SCAN+rVV10, roughly, in the small cell", "above_the_lowest_eV": 0.17, "net_spin_μB": 2, "structure": "One Re lies 0.33 Å outwards and 0.18 Å sideways from a site of Ga, with 3 S at 2.26 (×2) and 2.30 Å and 1 Ga at 2.49 Å."}, {"method": "r²SCAN+rVV10, roughly, in the small cell", "above_the_lowest_eV": 1.08, "net_spin_μB": 0, "structure": "One Re lies 0.77 Å inwards and 1.30 Å sideways from a site of Ga, with 5 Ga at 2.48, 2.65 (×2), 2.69 and 2.72 Å and 4 S at 2.50, 2.70, 2.72 and 2.76 Å. Around a taken site of Ga, S–S has closed from 3.58 to 3.04 Å, Ga–S has closed from 4.07 to 3.39 Å and Ga–S has closed from 4.07 to 3.41 Å. The sheet bends by 0.2 Å across the cell."}], "run_times": ["r²SCAN+rVV10 single point in our DFT code (48 atoms): 14 s on 4 vCPUs (AMD EPYC).", "r²SCAN+rVV10 rough relaxations of the search, up to eight in turn, in our DFT code, 18 runs (48 atoms): 80 to 1,344 s each on 4 vCPUs (AMD EPYC 9755).", "relaxations with a learned potential, and not DFT (48 atoms): 3 s on one shared H100.", "r²SCAN+rVV10 single point in our DFT code, 7 runs (144 atoms): 38 to 330 s each on 16 vCPUs (AMD EPYC, AMD EPYC 9755).", "r²SCAN+rVV10 relaxation in our DFT code, 12 runs (144 atoms): 136 to 626 s each on 16 vCPUs (AMD EPYC 9755).", "HSE06 single point in our DFT code (144 atoms): 14 s on one H200.", "HSE06 relaxation in our DFT code, 20 runs (144 atoms): 15 to 64 s each on one H100.", "HSE06 search for a lower electronic state in our DFT code, 6 runs (144 atoms): 34 to 99 s each on one H100.", "r²SCAN+rVV10 search for a lower electronic state in our DFT code, 5 runs (144 atoms): 413 to 1,243 s each on 16 vCPUs (AMD EPYC 9755, Intel Xeon 6975P-C).", "screened hybrid single point in our DFT code (144 atoms): 35 s on one H200.", "screened hybrid single point with a search for a lower electronic state in our DFT code, 5 runs (144 atoms): 50 to 257 s each on one H100.", "rev-vdW-DF2 single point in our DFT code (144 atoms): 43 s on 16 vCPUs (AMD EPYC).", "rev-vdW-DF2 relaxation with a search for a lower electronic state in our DFT code, 5 runs (144 atoms): 154 to 803 s each on 16 vCPUs (AMD EPYC 9755).", "r²SCAN+rVV10 spin–orbit single point in our DFT code (144 atoms): 12 s on one H200.", "r²SCAN+rVV10 spin–orbit single point with a search for a lower electronic state in our DFT code, 5 runs (144 atoms): 20 to 80 s each on one H100."]}